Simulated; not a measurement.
{"formula": "Ca2PbAlF9", "space_group": "P-1", "property": "electric field gradients and quadrupole couplings", "method": {"name": "r²SCAN+rVV10", "program": "dft", "known_error": "In our tests on 74 crystals, 83 quadrupole couplings of various elements lay typically 10% from the measured ones, and within 25% four times in five, though small ones can be far off."}, "notes": ["The gradients are for atoms at rest. Vzz is the tensor's principal value of largest size. A coupling is the size of eQVzz/h, for the isotope's tabulated quadrupole moment Q (Stone, IAEA, INDC(NDS)-0833, 2021). A site's number counts its element's sites in the structure's order.", "Spin–orbit coupling is left out, which can move the gradients at and beside Pb. In our tests it moved some heavy elements' by next to nothing, and Bi's in Bi₂Se₃ by over half.", "We haven't compared a gradient at Pb with measurement, so the known error doesn't cover it.", "The remaining notes are on the crystal's structure and ground state.", "Without spin–orbit coupling, the gap in r²SCAN+rVV10 of a halide of Tl or Pb is typically about 10% too narrow.", "With spin–orbit coupling a gap in r²SCAN+rVV10 is usually too narrow, so it needn't be nearer the real one than the gap without."], "caution": "Some of these results are doubtful; see the notes after them.", "values": {"sites": {"Ca1": {"Vzz_1e21_V_per_m2": -0.99, "asymmetry": 0.99, "isotope": "43Ca", "quadrupole_coupling_size_MHz": 0.976, "highest_NQR_line_MHz": 0.187}, "Ca2": {"Vzz_1e21_V_per_m2": -1.41, "asymmetry": 0.53, "isotope": "43Ca", "quadrupole_coupling_size_MHz": 1.39, "highest_NQR_line_MHz": 0.288}, "Pb": {"Vzz_1e21_V_per_m2": -15.4, "asymmetry": 0.1}, "Al": {"Vzz_1e21_V_per_m2": 0.56, "asymmetry": 0.42, "Vzz_axis": "at 18° to its shortest bond (to F)", "isotope": "27Al", "quadrupole_coupling_size_MHz": 2.0, "highest_NQR_line_MHz": 0.58}, "F1": {"Vzz_1e21_V_per_m2": 7.27, "asymmetry": 0.67}, "F2": {"Vzz_1e21_V_per_m2": 5.74, "asymmetry": 0.37}, "F3": {"Vzz_1e21_V_per_m2": 5.83, "asymmetry": 0.3}, "F4": {"Vzz_1e21_V_per_m2": 0.91, "asymmetry": 0.14}, "F5": {"Vzz_1e21_V_per_m2": 1.08, "asymmetry": 0.25}, "F6": {"Vzz_1e21_V_per_m2": 4.07, "asymmetry": 0.75}, "F7": {"Vzz_1e21_V_per_m2": 5.62, "asymmetry": 0.35}, "F8": {"Vzz_1e21_V_per_m2": 4.34, "asymmetry": 0.08}, "F9": {"Vzz_1e21_V_per_m2": 5.67, "asymmetry": 0.33}}}, "structure": {"cell": {"a": 5.318, "b": 5.321, "c": 12.128, "alpha": 91.74, "beta": 100.88, "gamma": 91.45}, "sites": [["Ca", "2i", 0.0417, 0.2587, 0.1144], ["Ca", "2i", 0.4493, 0.2344, 0.8861], ["Pb", "2i", 0.2771, 0.7761, 0.6043], ["Al", "2i", 0.2042, 0.7074, 0.3188], ["F", "2i", 0.0415, 0.9089, 0.4018], ["F", "2i", 0.0855, 0.3915, 0.7783], ["F", "2i", 0.1538, 0.4496, 0.4053], ["F", "2i", 0.2506, 0.0108, 0.0054], ["F", "2i", 0.2516, 0.507, 0.001], ["F", "2i", 0.2547, 0.8874, 0.7897], ["F", "2i", 0.2591, 0.9518, 0.2251], ["F", "2i", 0.3732, 0.4977, 0.2351], ["F", "2i", 0.4954, 0.2029, 0.592]], "relaxed_in": "r²SCAN+rVV10", "starting_structure": "a measured one from the Crystallography Open Database"}, "ground_state": {"method": "r²SCAN+rVV10", "program": "dft", "energy_above_hull_meV_per_atom": 0, "magnetic_order": "none"}, "notes_on_the_results": {"notes": ["By Löwdin's projections, Al's p orbital along the axis of Vzz holds 0.38 electrons, and the two across it 0.39 each on average. These counts move charge from anions to cations, so they compare only between sites with like neighbours, and to about 0.03 electron. In our tests an imbalance of under 0.2 electron followed the gradient poorly.", "Where the asymmetry is near 1, Vzz's sign and axis say little."]}, "run_times": {"this_property": ["r²SCAN+rVV10 single point with electric field gradients (26 atoms, 140 k-points): 21 s on 16 vCPUs (AMD EPYC).", "r²SCAN+rVV10 single point (26 atoms, 140 k-points): 30 s on 16 vCPUs (AMD EPYC).", "Together these used 14 vCPU-minutes."]}}